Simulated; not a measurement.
{"formula": "Cu2P7", "space_group": "C2/m", "property": "large polarons", "method": {"name": "r²SCAN, by Fröhlich's model and Feynman's solution of it, from the band masses, the Born charges and the vibrations at Γ", "program": "dft", "known_error": "In our tests on six simple semiconductors and halides, the electrons' coupling lay within 20% of the value that follows from measurements in five (listed by Devreese, arXiv:cond-mat/0004497) and was half of it in CuCl (whose measured phonon we took from memory), and holes, edges of d or f bands and compounds of Pb, Bi or Po weren't tested."}, "notes": ["Masses are in electron masses, at the polar phonons' energy from each band edge, and α is the Fröhlich coupling. The model leaves out short-range forces, which can trap a carrier whatever its α."], "caution": "Some of these results are doubtful; see the notes after them.", "values": {"electron_frohlich_coupling": 0.038, "electron_polaron_binding_meV": 1.2, "electron_polaron_mass_m_e": 0.87, "hole_frohlich_coupling": 0.031, "hole_polaron_binding_meV": 0.96, "hole_polaron_mass_m_e": 0.54, "mean_longitudinal_polar_phonon_meV": 31}, "structure": {"cell": {"a": 12.646, "b": 7.243, "c": 14.646, "beta": 107.51}, "sites": [["Cu", "4i", 0.0337, 0, 0.3557], ["Cu", "4i", 0.1562, 0, 0.9669], ["Cu", "4i", 0.2813, 0, 0.5732], ["Cu", "4i", 0.3809, 0, 0.2061], ["P", "4i", 0.1042, 0, 0.796], ["P", "4i", 0.2233, 0, 0.4074], ["P", "4i", 0.3462, 0, 0.0442], ["P", "4i", 0.472, 0, 0.6445], ["P", "8j", 0.0192, 0.2538, 0.5781], ["P", "8j", 0.0924, 0.2646, 0.0181], ["P", "8j", 0.1195, 0.3425, 0.1692], ["P", "8j", 0.2017, 0.2422, 0.6225], ["P", "8j", 0.2053, 0.2346, 0.7758]], "relaxed_in": "r²SCAN", "starting_structure": "a calculated one from the Materials Project"}, "ground_state": {"method": "r²SCAN", "program": "dft", "energy_above_hull_meV_per_atom": 0, "magnetic_order": "none"}, "notes_on_the_results": {"notes": ["ε∞ is 12.79 and ε₀ is 13.1, and 1/ε∞ − 1/ε₀, as a mean over directions, is 0.00193. The longitudinal polar modes that screen most lie between 15 and 53 meV. One mean stands for them only roughly.", "Electrons, at Γ: the conductivity mass is 0.86, and α uses ⟨√m⟩² = 0.86. Summed over the polar modes, α is 0.04, and with a mean phonon of 31 meV the length √(ħ/2mω) is 12.0 Å. The polaron is bound by 1.2 meV, and its mass is 0.87. With the band's anisotropy, the coupling adds to the polaron's mass, to first order, as α = 0.04 would in a round band. By direction and band, the masses run from about 0.50 to 1.7 or more, so one mass stands for them only roughly.", "Holes, at Γ: the conductivity mass is 0.54, and α uses ⟨√m⟩² = 0.54. Summed over the polar modes, α is 0.03, and with a mean phonon of 31 meV the length √(ħ/2mω) is 15.2 Å. The polaron is bound by 0.96 meV, and its mass is 0.54.", "Each band within 0.12 eV of an edge is calculated out to 0.4 Å⁻¹ from it, and interpolated smoothly between the calculated directions. The conductivity mass is from the carriers' mean squared speed in those bands, by Boltzmann's weights. Their kT is set to two fifths of the phonons' energy, so that a parabolic band's current would be carried at that energy.", "For the coupling and the range of masses, a band is taken as a parabola in each direction, which understates α and the polaron's mass where it flattens further out. Where it doesn't reach the phonons' energy, the parabola is fitted where it comes nearest to that, and is rough. In the coupling, a split-off band counts by its Boltzmann factor at 300 K, or is left out if it's over 0.04 eV away and flat in some direction. A polaron's mass is the conductivity mass times the factor that Feynman's whole solution gives for the ellipsoid that best fits its band.", "With so narrow a calculated gap, ε∞ and a light band's mass can be far off, and the polarons' values with them.", "The remaining notes are on the crystal's structure and ground state.", "At its size, the gap in r²SCAN is typically 20 to 40% too narrow, by our tests, and can be under half the real one."]}, "run_times": {"this_property": ["r²SCAN DFPT Γ-point phonons, permittivity and Born charges with their ground state (36 atoms, 64 k-points, further k-points of its own for the field's response): 10 min on 16 vCPUs (Intel Xeon 6975P-C).", "r²SCAN single point with band energies (36 atoms, 50 k-points, bands at 105 k-points): 81 s on 16 vCPUs (Intel Xeon).", "Together these used 3.0 vCPU-hours."]}}